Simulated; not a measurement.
{"formula": "Sc6RhAg5", "space_group": "Cmmm", "property": "optical response and colour of a metal", "method": {"name": "r²SCAN", "program": "dft", "known_error": "In our tests on 21 metals, its reflectance near 633 nm missed the measured one by 4 percentage points in the median, but by 19 to 28 in copper, TiN and AuAl₂, and in an earlier test by 38 in VN."}, "notes": ["The spectrum is that of independent particles, without local fields or spin–orbit coupling. The free electrons' damping isn't calculated, but taken as 0.1 eV. The transitions between bands are smeared by 0.1 eV, and their lifetimes, which would smooth peaks and dips, are left out.", "A reflectance is a flat surface's at normal incidence, and the colour is that of its mirror reflection in daylight. They and ε are means over polarisations. The film is free-standing and has that mean ε, and the sunlight is AM1.5G. The sphere is far smaller than the wavelength, and a value for a range is a mean over photon energy. The dip is the lowest clear local minimum from 390 to 750 nm, and its place is only rough.", "r²SCAN puts the filled d bands of Ag too high, so any transitions from them begin too low, in a true metal by some tenths of an eV.", "The lowest plasmon is taken as the first energy at which ε₁ rises through zero with an ε₂ under 2, or under 5 if that zero is sharp. The strongest peak of energy loss can lie far higher. Over 8 eV ε₁ often grazes zero, so the plasmon can be many eV wide, and another zero could have counted. Its energy hasn't been tested against measurement."], "structure": {"cell": {"a": 4.784, "b": 14.335, "c": 6.765}, "sites": [["Sc", "4k", 0, 0, 0.2373], ["Sc", "8n", 0, 0.3402, 0.2438], ["Rh", "2b", 0.5, 0, 0], ["Ag", "2c", 0.5, 0, 0.5], ["Ag", "4i", 0, 0.1718, 0], ["Ag", "4j", 0, 0.1688, 0.5]], "relaxed_in": "r²SCAN", "starting_structure": "a calculated one from the Alexandria database"}, "values": {"unscreened_plasma_energy_of_free_electrons_eV": 4.47, "least_unscreened_plasma_energy_over_polarisations_eV": 3.96, "polarisation_of_plasmon_and_onset": "along c", "lowest_plasmon_eV": 11.34, "interband_onset_eV": null, "reflectance_percent": {"450 nm": 34, "550 nm": 33, "633 nm": 49, "650 nm": 51}, "permittivity_at_633_nm": {"ε1": -3.3, "ε2": 7.0}, "dip_in_reflectance": {"wavelength_nm": 510, "reflectance_percent": 29}, "interband_ε2": {"0.5 eV": 60, "0.75 eV": 21, "1 eV": 12, "1.25 eV": 8.6, "1.5 eV": 8.6, "2 eV": 6.5, "3 eV": 9.5, "5 eV": 6.3}, "plasmonic_quality_−ε1/ε2_at_633_nm": 0.47, "colour_CIELAB": {"L*": 67, "a*": 14, "b*": 4, "C*": 15}, "sunlight_absorbed_by_an_opaque_piece_percent": 41, "daylight_through_a_10_nm_film_percent": 54, "width_of_hyperbolic_range_eV": 0.0, "absorption_of_a_small_sphere_in_water_um2_per_um3": {"400 to 700 nm": 26, "700 to 1350 nm": 9.1}, "mean_interband_ε2_from_800_to_2500_nm": 17}, "ground_state": {"method": "r²SCAN", "program": "dft", "energy_above_hull_meV_per_atom": 12, "magnetic_order": "none"}, "notes_on_the_results": {"notes": ["The free electrons' plasma energy is 4.47 eV (4.4 along a, 4.0 along b and 5.0 along c). The plasmon is given for light polarised along c, where the crystal conducts best. That polarisation's ε₁ first rises through zero at 2.25 eV, but with an ε₂ of 6.0 that is too damped to count as a plasmon. The lowest zero that is sharp, or has little loss, is the plasmon at 11.34 eV.", "Up to 8 eV, the mean ε₂ of the transitions between bands has local peaks of 9.8 at 3.2 eV and 10 at 6.3 eV. For light polarised along c, the ε₂ of the transitions between bands is already over 1 at 0.3 eV, the lowest energy that is looked at, so no onset is given. A clear window, in which it stays under 1 just above the plasmon, is looked for only where the plasmon lies under 5 eV.", "At 633 nm, depending on the polarisation, it reflects 50% along a, 50% along b and 47% along c, a contrast of 3 points.", "Between 0.5 and 5 eV, a small sphere of it in water absorbs with its most prominent peak at 2.12 eV, where its cross-section for each volume is 34 μm² per μm³ and ε is −1.8 + 6.0i for the polarisation that absorbs most. By 5 eV that cross-section has risen further, to 61. The sphere's plasmon needs ε₁ near −3.5 and a small ε₂.", "From 3.57 eV to 3.80 eV, ε₁ is negative for one polarisation and positive for another, and that is the widest of several such stretches. But to count as hyperbolic it has to be larger in size than ε₂ in both, and no such range is 0.05 eV wide. Within that stretch it comes nearest at 3.72 eV, where ε is 0.31 + 6.9i along a, −0.17 + 7.9i along b and 0.28 + 7.7i along c."]}, "run_times": {"this_property": ["r²SCAN single point with independent-particle optics (12 atoms, 270 k-points, 135-point k-mesh for the optics, 194 bands, k·p interpolation between the k-points): 4.1 min on 4 vCPUs (Intel Xeon)."]}}